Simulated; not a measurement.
{"series": "A metal's adatom takes a ligand from the terrace and desorbs (the metal and its face: Mo on Mo(110); the atoms of that element that it already has: 1; its other ligands, which are O atoms: 0; the atoms of that element on the cell's terrace: 1)", "what_changes": "the element that it takes", "about": "These values are gathered from the members' own records, and the series may have further members that aren't given here. A pair of members is compared in the methods that have both. The methods disagree on it if two put it in opposite orders, each by more than any stated margin, and it's otherwise too close to tell if one is within that margin. Signs are counted likewise. A percentage is null where the mean size is within the margin. Agreement between methods doesn't show that they're right.", "quantities": [{"quantity": "the barrier to the ligand's uptake, from the lowest earlier minimum, in eV", "methods_and_checks": ["Plane-wave PAW DFT on slabs in the DFT code, with no zero-point terms. A learned potential proposed the structures, r²SCAN+rVV10 converged them, and any other method is a single point on those. This sort of step hasn't been checked against measurements. In a related check of 14 measured bonds of H, O, Cl and I atoms to metals, r²SCAN+rVV10 overbound by a mean 12% (28% in the four with a halogen), where RPBE erred by 5%. RPBE has no dispersion term, so can put a state that dispersion binds, as it does a large adsorbed molecule, far too high. The methods' agreement is therefore also counted without it. Each member's path starts from just one arrangement. So a difference of several tenths of an eV, or as much as a barrier itself, may only reflect the side from which the ligand comes, or a missed path."], "members": [{"member": "O", "note": "Another ligand's bond also changes on the way, so the path isn't that of this uptake alone. It counts from a form of the surface 0.16 eV below the prepared one. One of its adsorbed product's ligands still sits in a hollow of the terrace."}, {"member": "F", "note": "Its own record lists a doubt. The barrier counts from before a move of 5.3 Å to the path's start, whose own saddle wasn't located. Its path ends 0.69 eV above the lowest adsorbed product found. ", "r²SCAN+rVV10": 0.76, "rev-vdW-DF2": 0.71, "RPBE": 0.72}, {"member": "Cl", "note": "No path was found. It counts from a form of the surface 0.18 eV below the prepared one."}, {"member": "Br", "note": "No path was found. It counts from a form of the surface 0.12 eV below the prepared one."}, {"member": "I", "note": "Its own record lists a doubt. The barrier counts from before a move of 6.2 Å to the path's start, whose own saddle wasn't located. ", "r²SCAN+rVV10": 0.3, "rev-vdW-DF2": 0.3, "RPBE": 0.29}], "agreement": {"margin": 0.03, "all methods but RPBE": {"on_each_member's_sign": {"agree": 2, "disagree": 0}, "on_each_pair's_order": {"agree": 1, "disagree": 0}}, "all methods": {"on_each_member's_sign": {"agree": 2, "disagree": 0}, "on_each_pair's_order": {"agree": 1, "disagree": 0}}, "rev-vdW-DF2 against r²SCAN+rVV10": {"on_each_member's_sign": {"agree": 2, "disagree": 0}, "on_each_pair's_order": {"agree": 1, "disagree": 0}, "mean_difference": -0.025, "mean_absolute_difference_as_percent_of_the_mean_size": 4.7, "mean_absolute_difference_in_changes_between_members_as_percent_of_their_mean_size": 10.9}, "RPBE against r²SCAN+rVV10": {"on_each_member's_sign": {"agree": 2, "disagree": 0}, "on_each_pair's_order": {"agree": 1, "disagree": 0}, "mean_difference": -0.025, "mean_absolute_difference_as_percent_of_the_mean_size": 4.7, "mean_absolute_difference_in_changes_between_members_as_percent_of_their_mean_size": 6.5}}}, {"quantity": "the reaction energy of the ligand's uptake, to the lowest adsorbed product found, in eV", "methods_and_checks": ["Plane-wave PAW DFT on slabs in the DFT code, with no zero-point terms. A learned potential proposed the structures, r²SCAN+rVV10 converged them, and any other method is a single point on those. This sort of step hasn't been checked against measurements. In a related check of 14 measured bonds of H, O, Cl and I atoms to metals, r²SCAN+rVV10 overbound by a mean 12% (28% in the four with a halogen), where RPBE erred by 5%. RPBE has no dispersion term, so can put a state that dispersion binds, as it does a large adsorbed molecule, far too high. The methods' agreement is therefore also counted without it."], "members": [{"member": "O", "note": "Its own record lists a doubt. It counts from a form of the surface 0.16 eV below the prepared one. One of its adsorbed product's ligands still sits in a hollow of the terrace.", "r²SCAN+rVV10": 0.16, "rev-vdW-DF2": 0.1, "RPBE": 0.19}, {"member": "F", "note": "Its own record lists a doubt.", "r²SCAN+rVV10": -0.16, "rev-vdW-DF2": -0.22, "RPBE": -0.07}, {"member": "Cl", "note": "Its own record lists a doubt. It counts from a form of the surface 0.18 eV below the prepared one.", "r²SCAN+rVV10": 0.08, "rev-vdW-DF2": 0.0, "RPBE": -0.06}, {"member": "Br", "note": "Its own record lists a doubt. It counts from a form of the surface 0.12 eV below the prepared one.", "r²SCAN+rVV10": 0.14, "RPBE": 0.3}, {"member": "I", "note": "Its own record lists a doubt.", "r²SCAN+rVV10": 0.15}]}, {"quantity": "the desorption energy of the lowest adsorbed product found, in eV", "methods_and_checks": ["Plane-wave PAW DFT on slabs in the DFT code, with no zero-point terms. A learned potential proposed the structures, r²SCAN+rVV10 converged them, and any other method is a single point on those. This sort of step hasn't been checked against measurements. In a related check of 14 measured bonds of H, O, Cl and I atoms to metals, r²SCAN+rVV10 overbound by a mean 12% (28% in the four with a halogen), where RPBE erred by 5%. RPBE has no dispersion term, so can put a state that dispersion binds, as it does a large adsorbed molecule, far too high. The methods' agreement is therefore also counted without it."], "members": [{"member": "O", "note": "Its own record lists a doubt. One of its adsorbed product's ligands still sits in a hollow of the terrace.", "r²SCAN+rVV10": 6.63, "rev-vdW-DF2": 6.35, "RPBE": 4.78}, {"member": "F", "note": "Its own record lists a doubt.", "r²SCAN+rVV10": 5.2, "rev-vdW-DF2": 5.48, "RPBE": 4.21}, {"member": "Cl", "note": "Its own record lists a doubt.", "r²SCAN+rVV10": 5.68, "rev-vdW-DF2": 6.05, "RPBE": 4.55}, {"member": "Br", "note": "Its own record lists a doubt.", "r²SCAN+rVV10": 5.92, "rev-vdW-DF2": 6.18, "RPBE": 4.42}, {"member": "I", "note": "Its own record lists a doubt.", "r²SCAN+rVV10": 6.66, "rev-vdW-DF2": 6.87, "RPBE": 5.03}], "agreement": {"margin": 0.03, "all methods but RPBE": {"on_each_member's_sign": {"agree": 5, "disagree": 0}, "on_each_pair's_order": {"agree": 9, "disagree": 0, "too_close_to_tell": 1}}, "all methods": {"on_each_member's_sign": {"agree": 5, "disagree": 0}, "on_each_pair's_order": {"agree": 8, "disagree": 1, "too_close_to_tell": 1}}, "rev-vdW-DF2 against r²SCAN+rVV10": {"on_each_member's_sign": {"agree": 5, "disagree": 0}, "on_each_pair's_order": {"agree": 9, "disagree": 0, "too_close_to_tell": 1}, "mean_difference": 0.168, "mean_absolute_difference_as_percent_of_the_mean_size": 4.7, "mean_absolute_difference_in_changes_between_members_as_percent_of_their_mean_size": 35.4}, "RPBE against r²SCAN+rVV10": {"on_each_member's_sign": {"agree": 5, "disagree": 0}, "on_each_pair's_order": {"agree": 8, "disagree": 1, "too_close_to_tell": 1}, "mean_difference": -1.42, "mean_absolute_difference_as_percent_of_the_mean_size": 23.6, "mean_absolute_difference_in_changes_between_members_as_percent_of_their_mean_size": 57.4}}}, {"quantity": "the reaction energy, to the product in the gas, in eV", "methods_and_checks": ["Plane-wave PAW DFT on slabs in the DFT code, with no zero-point terms. A learned potential proposed the structures, r²SCAN+rVV10 converged them, and any other method is a single point on those. This sort of step hasn't been checked against measurements. In a related check of 14 measured bonds of H, O, Cl and I atoms to metals, r²SCAN+rVV10 overbound by a mean 12% (28% in the four with a halogen), where RPBE erred by 5%. RPBE has no dispersion term, so can put a state that dispersion binds, as it does a large adsorbed molecule, far too high. The methods' agreement is therefore also counted without it."], "members": [{"member": "O", "note": "Its own record lists a doubt. It counts from a form of the surface 0.16 eV below the prepared one. One of its adsorbed product's ligands still sits in a hollow of the terrace.", "r²SCAN+rVV10": 6.79, "rev-vdW-DF2": 6.45, "RPBE": 4.97}, {"member": "F", "note": "Its own record lists a doubt.", "r²SCAN+rVV10": 5.03, "rev-vdW-DF2": 5.26, "RPBE": 4.13}, {"member": "Cl", "note": "Its own record lists a doubt. It counts from a form of the surface 0.18 eV below the prepared one.", "r²SCAN+rVV10": 5.76, "rev-vdW-DF2": 6.06, "RPBE": 4.49}, {"member": "Br", "note": "Its own record lists a doubt. It counts from a form of the surface 0.12 eV below the prepared one.", "r²SCAN+rVV10": 6.06, "rev-vdW-DF2": 6.34, "RPBE": 4.73}, {"member": "I", "note": "Its own record lists a doubt.", "r²SCAN+rVV10": 6.81, "rev-vdW-DF2": 7.06, "RPBE": 5.21}], "agreement": {"margin": 0.03, "all methods but RPBE": {"on_each_member's_sign": {"agree": 5, "disagree": 0}, "on_each_pair's_order": {"agree": 9, "disagree": 0, "too_close_to_tell": 1}}, "all methods": {"on_each_member's_sign": {"agree": 5, "disagree": 0}, "on_each_pair's_order": {"agree": 9, "disagree": 0, "too_close_to_tell": 1}}, "rev-vdW-DF2 against r²SCAN+rVV10": {"on_each_member's_sign": {"agree": 5, "disagree": 0}, "on_each_pair's_order": {"agree": 9, "disagree": 0, "too_close_to_tell": 1}, "mean_difference": 0.144, "mean_absolute_difference_as_percent_of_the_mean_size": 4.6, "mean_absolute_difference_in_changes_between_members_as_percent_of_their_mean_size": 29.0}, "RPBE against r²SCAN+rVV10": {"on_each_member's_sign": {"agree": 5, "disagree": 0}, "on_each_pair's_order": {"agree": 9, "disagree": 0, "too_close_to_tell": 1}, "mean_difference": -1.38, "mean_absolute_difference_as_percent_of_the_mean_size": 22.7, "mean_absolute_difference_in_changes_between_members_as_percent_of_their_mean_size": 47.3}}}]}